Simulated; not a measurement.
{"formula": "Mg3Ni2IrIn3", "space_group": "P-62m", "property": "Bader charges", "method": {"name": "r²SCAN, with Bader's analysis of the density", "program": "our DFT code", "known_error": "In our tests on over 100 crystals, our DFT code's and VASP's mean charges of an element differed by 0.01 e in the median, and by about 0.3 e at most, in perchlorates, where our DFT code's match a calculation with all the electrons."}, "notes": ["A Bader charge is not an oxidation state: in a salt it's usually smaller, and in an alloy it also counts how the atoms share the space.", "Our own script averages the atoms' charges, and gives any maximum of the density on a bond between two like atoms of a non-metal or metalloid to those atoms.", "Electrons between the atoms, as in an electride, count as an atom's unless the density has a maximum there.", "The values leave out spin–orbit coupling."], "structure": {"cell": {"a": 7.534, "c": 3.12}, "sites": [["Mg", "3f", 0.2808, 0, 0], ["Ni", "2c", "1/3", "2/3", 0], ["Ir", "1b", 0, 0, 0.5], ["In", "3g", 0.6198, 0, 0.5]], "relaxed_in": "r²SCAN", "starting_structure": "a calculated one from the Alexandria database"}, "values": {"mean_charges_e": {"Mg": 1.57, "Ni": -0.83, "Ir": -2.43, "In": -0.21}, "mean_basin_volumes_Å3": {"Mg": 5.7, "Ni": 19.0, "Ir": 29.9, "In": 22.7}}, "ground_state": {"method": "r²SCAN", "program": "our DFT code", "energy_above_hull_meV_per_atom": 104, "magnetic_order": "none"}, "run_times": {"this_property": ["Our DFT code, r²SCAN single point with Bader charges (9 atoms, 784 k-points): 29 s on 4 vCPUs (Intel Xeon)."]}}